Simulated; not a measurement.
{"material": "CuAl with Pd on 5 of 10 Cu sites", "family": "alloyed compounds of solder joints and wire bonds", "design": {"compound": "CuAl", "pad_additive": "Pd", "pad_percent": 50, "solder_additive": "none", "solder_percent": 10}, "formula": "CuPdAl2", "started_from": "a measured structure of the plain compound (El-Boragy et al., Journal of the Less-Common Metals 29, 133, 1972; Crystallography Open Database 9017528)", "space_group_of_that_start": "C2/m", "method": "r²SCAN, at 0 K, with the cell and atoms relaxed and without spin–orbit coupling", "check_against_measurements": {"summary": "For plain compounds the change of volume passed its check against diffraction, where differences between two missed by 1.6 percentage points (root mean square, 106 crystals), or 2.1 for those of Fe and Co (19). So did an additive's effect on it in alloys without Fe or Co, missing by 0.8 in 10 series. The heat was compared with calorimetry on 52 crystals, and on 11 additions, whose effects it missed by 3.7 kJ for each mole of atoms, against a bar of 2.5, and the energy above rivals is unchecked.", "properties": {"change of volume": {"bar": "missed, with an error in an additive's effect of 1.01 percentage points in alloys with Fe or Co, the only ones that missed, against a bar of 1 and 1.7 for predicting no change", "least_change_taken_as_resolved": "2.2 percentage points"}, "heat of reaction": {"bar": "missed, with an error in a change of 11 kJ for each mole of atoms, against a bar of 8 and 27 for predicting no change", "least_change_taken_as_resolved": "11.1 kJ/mol of atoms"}}}, "warnings": "The compound is in the lowest of the ordered structures that were tried, which isn't always the one that is known, and it may form only when hot or under pressure. Most measured compounds of Cu, Ni, Fe and Co give out more heat than is calculated, so a positive heat needn't mean that one doesn't form. The rivals are the elements and a list of binary compounds, calculated in the same way, with no solid solutions or ternary compounds. Phonons aren't tested.", "volume_change_on_forming_from_the_solid_elements_percent": -0.12, "heat_of_formation_kJ_per_mole_of_atoms": -52.74, "energy_above_its_rivals_kJ_per_mole_of_atoms": 4.45, "rivals_lowest_mixture_by_shares_of_the_atoms": {"Cu9Al4": 0.325, "CuAl": 0.05, "Pd2Al3": 0.625}, "largest_move_of_an_atom_on_relaxing_angstrom": 0.19, "largest_strain_of_the_cells_shape_percent": 4.7, "passes_the_test_of_stability": true, "test_of_stability": "On relaxing, no atom moves by over 0.6 Å and the cell's shape strains by at most 12%. The crystal also lies at most 5 kJ for each mole of atoms above its rivals, or, if the compound without additives already lies above its own rivals, at most 5 kJ more than that.", "volume_cubic_angstrom_per_atom": 14.529, "density_g_per_cm3": 6.398, "structure_before_relaxing": {"cell_angstrom": [[6.446, 0.0, 0.0], [2.6534, 5.8754, 0.0], [2.6751, 1.7268, 7.6705]], "symbols": ["Cu", "Cu", "Cu", "Pd", "Pd", "Al", "Al", "Al", "Al", "Al", "Pd", "Cu", "Cu", "Pd", "Pd", "Al", "Al", "Al", "Al", "Al"], "fractional_positions": [[0.0, 0.0, 0.0], [0.228, 0.554, 0.0545], [0.772, 0.446, 0.4455], [0.76, 0.728, 0.128], [0.24, 0.272, 0.372], [0.5, 0.5, 0.25], [0.543, 0.147, 0.0775], [0.457, 0.853, 0.4225], [0.013, 0.223, 0.191], [0.987, 0.777, 0.309], [0.0, 0.0, 0.5], [0.228, 0.554, 0.5545], [0.772, 0.446, 0.9455], [0.76, 0.728, 0.628], [0.24, 0.272, 0.872], [0.5, 0.5, 0.75], [0.543, 0.147, 0.5775], [0.457, 0.853, 0.9225], [0.013, 0.223, 0.691], [0.987, 0.777, 0.809]]}, "structure_after_relaxing": {"cell_angstrom": [[6.47, 0.2405, -0.0839], [2.8817, 5.9712, -0.1242], [2.6497, 1.7085, 7.6006]], "symbols": ["Cu", "Cu", "Cu", "Pd", "Pd", "Al", "Al", "Al", "Al", "Al", "Pd", "Cu", "Cu", "Pd", "Pd", "Al", "Al", "Al", "Al", "Al"], "fractional_positions": [[0.0, 0.0, 0.0], [0.24786, 0.57028, 0.0447], [0.74967, 0.44463, 0.45037], [0.76693, 0.71335, 0.12781], [0.2384, 0.29398, 0.36446], [0.49944, 0.50439, 0.24923], [0.54098, 0.14757, 0.07825], [0.45711, 0.85473, 0.42272], [0.01195, 0.23237, 0.18968], [0.98423, 0.76631, 0.31339], [-0.0, 0.0, 0.5], [0.25033, 0.55537, 0.54963], [0.75214, 0.42972, 0.9553], [0.7616, 0.70602, 0.63554], [0.23307, 0.28665, 0.87219], [0.50056, 0.49561, 0.75077], [0.54289, 0.14527, 0.57728], [0.45902, 0.85243, 0.92175], [0.01577, 0.23369, 0.68661], [0.98805, 0.76763, 0.81032]]}, "additives_sites": "One ordered arrangement, the lowest that the learned potential PET-MAD found on relaxing candidates. It also gave the starting volume.", "unused_percentage": "Where the design's additive is \"none\", nothing is added, and the percentage beside it has no effect.", "run_times": ["search of arrangements with the learned potential PET-MAD (20 atoms): 58 s on 16 vCPUs (AMD EPYC).", "r²SCAN relaxation of the cell, 2 runs (20 atoms): 274 to 409 s each on 16 vCPUs (AMD EPYC, Intel Xeon).", "r²SCAN bands in the DFT code (20 atoms): 69 s on 16 vCPUs (AMD EPYC)."]}